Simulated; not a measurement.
{"step": "O–H → H on another O, sought towards the channel's middle, in a cell of charge +1", "site": "one of the stack's own O atoms", "place": "0.1 Å into the amorphous InGaZn₄O₇ from interface 2, amorphous InGaZn₄O₇ over amorphous HfO₂", "stack": "amorphous HfO₂ on amorphous InGaZn₄O₇", "series": ["a proton's hop in amorphous HfO₂, towards the channel's middle, in a stack of amorphous HfO₂ on amorphous InGaZn₄O₇, by its depth at interface 2, amorphous InGaZn₄O₇ over amorphous HfO₂"], "model": "The clean cell has 263 atoms and is 11.0 × 11.0 Å in the plane. It repeats 14 Å of amorphous InGaZn₄O₇ and 12 Å of amorphous HfO₂, with no vacuum. The periodic stack has 14 Å of amorphous InGaZn₄O₇ and 12 Å of amorphous HfO₂, with two abrupt interfaces and no hydrogen. Both glasses were melted and quenched together, with walls to keep their cations from mixing, on the learned potential NEP89, and then annealed on the learned potential PET-MAD, while a restraint kept the layers from polarising along the normal. This one was chosen from 10 that r²SCAN relaxed, by their energies, gaps, built-in fields and odd coordinations. r²SCAN aged it by keeping whichever of 560 local disturbances lowered it, and relaxed its atoms and its period at a fixed area. It is one model of many possible local structures.", "method": "Plane-wave PAW DFT in our DFT code, with waves that fade out about a cutoff of 510 eV and end at 561, the one k-point (¼, ¼, ¼) and 0.01 eV of Gaussian smearing. A model of springs sketched routes for this step, with its possible partners and the sides from which they meet. A learned potential followed those, and proposed 2 routes. The meta-GGA r²SCAN took a single point at each one's top, and relaxed the ends of each, with all atoms free in a fixed lattice. It ran a climbing-image nudged elastic band of five inner images on 1 of them. The screened hybrid HSE06 then relaxed that route's ends and band again. The values in the double range-separated hybrid HISS are single points on HSE06's structures. A charge's periodic images are removed by this study's own solution of Komsa and Pasquarello's model for layered dielectrics. A band edge is the bulk's in the same functional, lined up by the potential in its layer. Every functional's start, top and end were solved with a search for lower electronic states. This is one step at one site of one model, and another mechanism can be lower. The energies have no vibrations, tunnelling or temperature.", "known_errors": "Against 10 measured activation energies of H₂'s reaction with dangling bonds and of the H's loss, with zero-point terms, HSE06 was 0.35 eV off on average (16% of their size). That missed our marks, but beat predicting no change between like cases. The others' mean misses were: HISS 0.36 eV (17%), r²SCAN 0.39 eV (18%). At the Si and Ge of a channel, its barriers counted from H₂ in the gas were on average 0.33 eV too low (21%), and its energies to free an H atom 0.48 eV too high (18%). Some of the measured barriers count from H₂ dissolved in the oxide, which could move that first error by 0.1 eV (6%) either way. Those are all in Si, SiGe, SiC or SiO₂, and no other material's, passivant's or step's energy was checked. In 162 cases drawn at random, a wider search from another seed found a top over 0.1 eV lower in r²SCAN for 11, by up to 1.05 eV (65% of its barrier). In 124 cases, VASP's r²SCAN barrier on the same structures differed by 0.01 eV on average (0.9%).", "notes": ["The two paths differ in whether Ga3–O193, Zn51–O93 and Hf180–O214 change, so some of the functionals' spread may come from that."], "conventions": "The reaction energy is the end's less the start's. Each is this route's own local minimum, with the reactants or the products side by side, and their lowest form can lie well under it. Atoms keep their numbers in the clean stack, but for added ones and the site's own H, which follow those, and z runs across the layers. Each near atom is given in one periodic image, so a bond may cross the cell's edge. An IAO charge is an atom's charge in our DFT code's intrinsic atomic orbitals. This thin cell's gap is wider than the bulk's, so it can hold a carrier on atoms that it would leave in a thick layer.", "bonds_in_HSE06": {"broken": ["Ga3–O193", "Zn42–O193", "O188–H264"], "formed": ["Zn42–O253", "O193–H264"]}, "barrier_eV": {"HSE06": 0.47, "HISS": 0.44, "r²SCAN": 0.51}, "reverse_barrier_eV": {"HSE06": 0.53, "HISS": 0.55, "r²SCAN": 0.53}, "reaction_energy_eV": {"HSE06": -0.06, "HISS": -0.11, "r²SCAN": -0.02}, "agreement_of_the_functionals": {"spread_of_the_barrier": "0.07 eV, or 15% of HSE06's barrier", "all_give_the_reaction_energy_one_sign": true}, "paths": {"HSE06": {"distance_along_it_angstrom": [0.0, 0.93, 2.04, 2.77, 3.48, 4.44, 5.41], "uncorrected_energy_eV": [0.0, 0.08, 0.48, 0.34, 0.36, 0.21, -0.05], "lengths_angstrom": {"Ga3–O193": [2.03, 2.16, 2.98, 2.88, 2.67, 2.29, 2.37], "Zn42–O193": [2.03, 2.03, 2.11, 2.62, 2.92, 3.19, 2.99], "Zn42–O253": [2.89, 2.89, 2.58, 2.16, 2.1, 2.05, 2.11], "O188–H264": [1.01, 0.98, 1.13, 1.52, 1.64, 2.36, 3.12], "O193–H264": [2.61, 2.35, 1.26, 1.0, 0.99, 0.96, 0.97]}}, "r²SCAN": {"distance_along_it_angstrom": [0.0, 0.78, 1.5, 2.19, 2.94, 3.75, 4.51], "uncorrected_energy_eV": [0.0, 0.29, 0.52, 0.39, 0.37, 0.14, -0.02], "lengths_angstrom": {"Zn42–O193": [2.03, 2.04, 2.14, 2.69, 3.08, 3.18, 3.02], "Zn42–O253": [2.89, 2.85, 2.59, 2.16, 2.08, 2.06, 2.11], "Zn51–O93": [2.3, 2.33, 2.36, 2.38, 2.46, 2.52, 2.63], "Hf180–O214": [3.04, 3.02, 2.99, 2.86, 2.68, 2.64, 2.69], "O188–H264": [1.02, 0.97, 1.15, 1.52, 1.84, 2.5, 3.04], "O193–H264": [2.59, 1.96, 1.25, 1.01, 0.98, 0.97, 0.97]}}}, "hydrogen's_vibrations_in_r²SCAN": {"moving_atoms_with_all_others_held": ["H264"], "harmonic_modes_per_cm": {"start": [1018, 1052, 2646], "top": [476, 1279, 1550], "end": [703, 925, 3514]}, "note": "The top's unstable mode needs atoms that are held here, so it isn't among these, and the top's zero-point term keeps a mode too many.", "zero_point_energy_to_add_eV": {"barrier": {"H": -0.087, "D": -0.062}, "reverse_barrier": {"H": -0.114, "D": -0.081}, "reaction_energy": {"H": 0.027, "D": 0.019}}}, "rates": {"about": "Estimates as (kT/h) exp(−barrier/kT), with any zero-point term above, and with no entropy or tunnelling. They are for atoms that already lie as at that end, so the supply of a reactant isn't in them. A barrier under 0.15 eV has none, nor has a path with no top between its ends, or an end that is held or that lies over a dip. The isotope ratio is from the harmonic partition functions of the modes above. An error of 0.1 eV is a factor of 18 at 125 °C, and of 6 at 400 °C.", "forward at 125 °C": {"log10_per_second": {"HSE06": 8.1, "HISS": 8.5, "r²SCAN": 7.6}, "spread_in_decades": 0.9, "rate_over_that_with_D_for_every_moving_H": 1.9}, "forward at 400 °C": {"log10_per_second": {"HSE06": 10.3, "HISS": 10.5, "r²SCAN": 10.0}, "spread_in_decades": 0.5, "rate_over_that_with_D_for_every_moving_H": 1.4}, "reverse at 125 °C": {"log10_per_second": {"HSE06": 7.7, "HISS": 7.4, "r²SCAN": 7.7}, "spread_in_decades": 0.3, "rate_over_that_with_D_for_every_moving_H": 2.5}, "reverse at 400 °C": {"log10_per_second": {"HSE06": 10.0, "HISS": 9.9, "r²SCAN": 10.0}, "spread_in_decades": 0.1, "rate_over_that_with_D_for_every_moving_H": 1.7}}, "electrons_in_HSE06": {"gap of amorphous InGaZn₄O₇, eV": 2.47, "start": {"iao_charges": {"H264": 0.34, "O188": -0.85, "O193": -1.23}}, "top": {"iao_charges": {"H264": 0.31, "O188": -0.8, "O193": -1.23}}, "end": {"iao_charges": {"H264": 0.36, "O188": -0.92, "O193": -1.02}}}, "ends_in_HSE06": {"start": [{"atom": "H264", "bonds_angstrom": {"O188": 1.012}}, {"atom": "O188", "bonds_angstrom": {"H264": 1.012, "Hf180": 2.068, "Zn42": 2.163, "Hf148": 2.191}, "bond_angles_degrees": [81.7, 94.7, 110.5, 112.7, 120.9, 135.3]}, {"atom": "O193", "bonds_angstrom": {"Zn51": 1.908, "Zn61": 2.002, "Ga3": 2.031, "Zn42": 2.032}, "bond_angles_degrees": [91.0, 94.2, 102.4, 118.6, 123.4, 123.8]}], "end": [{"atom": "H264", "bonds_angstrom": {"O193": 0.966}}, {"atom": "O188", "bonds_angstrom": {"Hf180": 1.983, "Zn42": 2.035, "Hf148": 2.068}, "bond_angles_degrees": [88.9, 116.3, 134.6]}, {"atom": "O193", "bonds_angstrom": {"H264": 0.966, "Zn51": 1.909, "Zn61": 2.012}, "bond_angles_degrees": [103.3, 117.0, 117.2]}]}, "near_atoms_in_HSE06_angstrom": {"start": {"H264": [0.79, 0.14, -0.55], "O188": [-0.09, 0.34, -1.01], "O193": [-0.32, -0.47, 1.73], "Zn42": [-1.73, 0.06, 0.37], "Zn51": [0.95, 0.94, 1.58], "Zn61": [-0.1, -2.26, 0.85], "O197": [2.13, 0.6, -0.14], "O259": [-1.59, -1.76, -0.48], "Hf180": [-0.68, -1.18, -2.28], "Hf148": [1.04, 2.06, -1.75], "O226": [0.67, 2.71, 0.32], "Zn58": [2.88, -1.22, 0.02], "Zn38": [-1.18, 2.81, 0.96], "O198": [-2.65, 1.7, 0.3], "O253": [-2.29, 0.18, -2.46], "O141": [1.06, -2.1, -2.42], "O209": [-0.87, 2.79, -1.95], "O214": [1.55, 0.67, -3.22], "O93": [-0.47, 2.27, 2.82], "O130": [-1.07, -2.86, 2.48], "O204": [-2.32, 0.1, 3.44], "Ga3": [-0.92, -1.25, 3.51], "O110": [0.55, -0.86, 4.54], "Ga1": [-1.74, 1.77, 4.01]}, "top, those over 0.1 Å from the start": {"H264": [0.0, 0.0, 0.0], "O193": [-0.25, -0.26, 1.21], "Zn42": [-2.04, 0.03, 0.13], "Zn51": [1.06, 1.05, 1.51], "O197": [2.24, 0.75, -0.21], "Hf148": [1.08, 1.95, -1.67], "Zn58": [2.79, -1.11, -0.01], "O130": [-1.08, -2.76, 2.49], "Ga3": [-1.07, -1.43, 3.82]}, "end, those over 0.1 Å from the start": {"H264": [-0.95, 0.08, 2.0], "O193": [-0.11, -0.39, 1.88], "Zn42": [-2.06, 0.22, -0.31], "Zn51": [1.08, 0.96, 1.25], "Zn61": [-0.19, -2.11, 0.84], "O197": [2.28, 0.72, -0.3], "Hf180": [-0.54, -1.06, -2.3], "Hf148": [1.01, 1.95, -1.68], "Zn58": [2.83, -1.16, -0.04], "O198": [-2.74, 1.75, 0.45], "O253": [-2.38, 0.22, -2.39], "O214": [1.45, 0.6, -3.21], "O204": [-2.26, 0.0, 3.45], "Ga3": [-0.99, -1.46, 3.81], "O110": [0.52, -0.96, 4.7]}}, "run_times": ["r²SCAN relaxation in our DFT code (263 atoms): 108 s on 16 vCPUs (AMD EPYC).", "r²SCAN single point with a search for lower states in our DFT code, 4 runs (263 to 264 atoms): 173 to 329 s each on 32 vCPUs (AMD EPYC).", "sketches of the reaction's routes from a model of springs: 4 s on 2 vCPUs (AMD EPYC).", "searches for saddles and their ends with a learned potential, and not DFT (264 atoms): 42 s on one shared H100.", "r²SCAN single point in our DFT code, 2 runs (264 atoms): 111 to 127 s each on 16 vCPUs (AMD EPYC).", "r²SCAN relaxation of a reaction's end in our DFT code, 4 runs (264 atoms): 241 to 322 s each on 16 vCPUs (AMD EPYC, Intel Xeon).", "r²SCAN elastic band in our DFT code (264 atoms): 903 s on 32 vCPUs (AMD EPYC).", "HSE06 relaxation in our DFT code (263 atoms): 42 s on one H200.", "HSE06 single point with a search for lower states in our DFT code (263 atoms): 1,211 s on 32 vCPUs (AMD EPYC).", "HSE06 relaxation of a reaction's end in our DFT code, 2 runs (264 atoms): 28 s each on one H200.", "HSE06 elastic band in our DFT code (264 atoms): 138 s on one H200.", "HSE06 single point with a search for lower states in our DFT code, 3 runs (264 atoms): 63 to 77 s each on one H200.", "HISS single point with a search for lower states in our DFT code, 3 runs (264 atoms): 80 to 95 s each on one H200.", "HISS single point with a search for lower states in our DFT code (263 atoms): 1,617 s on 32 vCPUs (AMD EPYC).", "r²SCAN displacements of hydrogen in our DFT code, 3 runs (264 atoms): 304 to 377 s each on 16 vCPUs (AMD EPYC)."]}